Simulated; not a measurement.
{"formula": "Sr2MnGaS5", "space_group": "P1", "property": "band gap", "method": {"name": "HSE06, without phonons or spin–orbit coupling", "program": "dft", "known_error": "In our tests on 44 magnetic insulators of 3d metals, HSE06 missed the measured gap, mostly an edge of absorption, by 0.7 eV on average, and was usually too wide."}, "notes": ["Whether the gap is direct is judged in the zone of the magnetic cell, which is twice as large as the crystal's primitive cell and folds its bands.", "The remaining notes are on the crystal's structure and ground state.", "r²SCAN can choose the wrong magnetic order, or give one to a crystal that really has none."], "caution": "The crystal's structure or ground state is in some doubt; see the notes after the results.", "values": {"band_gap_eV": 1.31, "gap_type": "direct", "least_direct_gap_eV": 1.31}, "structure": {"cell": {"a": 7.772, "b": 8.693, "c": 12.794, "alpha": 86.47, "beta": 74.02, "gamma": 77.09}, "sites": [["Sr", "1a", 0, 0, 0], ["Sr", "1a", 0.0524, 0.4945, 0.1356], ["Sr", "1a", 0.1853, 0.9628, 0.6355], ["Sr", "1a", 0.3855, 0.457, 0.5001], ["Sr", "1a", 0.4998, 0.0001, 0.0002], ["Sr", "1a", 0.5525, 0.4939, 0.1354], ["Sr", "1a", 0.6851, 0.963, 0.6355], ["Sr", "1a", 0.8857, 0.4571, 0.5], ["Mn", "1a", 0.2766, 0.3098, 0.7862], ["Mn", "1a", 0.3173, 0.1473, 0.2862], ["Mn", "1a", 0.7773, 0.3098, 0.7847], ["Mn", "1a", 0.818, 0.1473, 0.2846], ["Ga", "1a", 0.0793, 0.8579, 0.3828], ["Ga", "1a", 0.3944, 0.5993, 0.8828], ["Ga", "1a", 0.5797, 0.8578, 0.3828], ["Ga", "1a", 0.894, 0.5992, 0.8828], ["S", "1a", 0.0489, 0.7228, 0.5369], ["S", "1a", 0.1014, 0.3091, 0.6606], ["S", "1a", 0.1416, 0.148, 0.1606], ["S", "1a", 0.1913, 0.6098, 0.7763], ["S", "1a", 0.2332, 0.4205, 0.3119], ["S", "1a", 0.2962, 0.7345, 0.0369], ["S", "1a", 0.329, 0.0366, 0.8119], ["S", "1a", 0.3818, 0.8474, 0.2763], ["S", "1a", 0.3891, 0.3469, 0.9393], ["S", "1a", 0.4482, 0.1102, 0.4393], ["S", "1a", 0.5491, 0.7225, 0.5368], ["S", "1a", 0.6012, 0.3096, 0.6614], ["S", "1a", 0.6418, 0.1474, 0.1614], ["S", "1a", 0.6913, 0.6104, 0.776], ["S", "1a", 0.7331, 0.4203, 0.3117], ["S", "1a", 0.796, 0.7344, 0.0369], ["S", "1a", 0.829, 0.0368, 0.8117], ["S", "1a", 0.8822, 0.8466, 0.2761], ["S", "1a", 0.8885, 0.3465, 0.9387], ["S", "1a", 0.9474, 0.1106, 0.4387]], "relaxed_in": "r²SCAN", "starting_structure": "a calculated one from the Alexandria database"}, "ground_state": {"method": "r²SCAN", "program": "dft", "energy_above_hull_meV_per_atom": 53, "band_gap_eV": 0.68, "magnetic_order": "antiferromagnetic"}, "notes_on_the_results": {"notes": ["The remaining notes are on the crystal's structure and ground state.", "The crystal's structure is within 0.1 Å of space group Cc.", "The crystal's relaxation began in space group Cmc2_1 with 18 atoms in the primitive cell, and didn't keep that symmetry.", "Against the structure on which the magnetic orders were first compared, the lowest one's relaxation strains the crystal by up to 2.1% and shifts atoms by up to 0.35 Å."]}, "run_times": {"this_property": ["HSE06 single point with band energies (72 atoms, 4 k-points, bands at 2 k-points, spin-polarised): 2.7 min on 32 vCPUs (AMD EPYC)."]}}